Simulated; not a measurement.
{"formula": "Rb2MoAs2O9", "space_group": "P-1", "property": "band gap under pressure", "method": {"name": "r²SCAN, from cells of slightly less and more volume with the shape and atoms relaxed, at 0 K", "program": "dft", "known_error": "In our tests of r²SCAN on nine mostly stiff crystals without moments, the gap's dE/d ln V was on average 1.0 eV from the measured one and its dE/dP 7 meV per GPa, though a soft crystal's error per GPa can be many times that."}, "notes": ["The remaining notes are on the crystal's structure and ground state.", "In a wide-gap oxide of Ti, V, Nb, Ta, Mo or W, the gap in r²SCAN is typically 0 to 15% below the measured edge of absorption, by our tests."], "caution": "Some of these results are doubtful; see the notes after them.", "values": {"gap_slope_with_pressure_meV_per_GPa": 0.7, "gap_slope_with_log_volume_eV": -0.02, "least_direct_gap_slope_with_log_volume_eV": -0.01, "hydrostatic_bulk_modulus_GPa": 24.8}, "structure": {"cell": {"a": 7.638, "b": 7.589, "c": 9.003, "alpha": 70.05, "beta": 76.91, "gamma": 88.49}, "sites": [["Rb", "2i", 0.0723, 0.2618, 0.1588], ["Rb", "2i", 0.1888, 0.3249, 0.6252], ["Mo", "2i", 0.4286, 0.7295, 0.7511], ["As", "2i", 0.314, 0.8506, 0.4028], ["As", "2i", 0.329, 0.6694, 0.1383], ["O", "2i", 0.1114, 0.7488, 0.4788], ["O", "2i", 0.1228, 0.7109, 0.1175], ["O", "2i", 0.2734, 0.5417, 0.8378], ["O", "2i", 0.2941, 0.9166, 0.7273], ["O", "2i", 0.3292, 0.0838, 0.3535], ["O", "2i", 0.3486, 0.4492, 0.2611], ["O", "2i", 0.419, 0.8185, 0.2182], ["O", "2i", 0.4578, 0.7379, 0.5219], ["O", "2i", 0.4862, 0.7215, 0.9582]], "relaxed_in": "r²SCAN", "starting_structure": "a calculated one from the Materials Project"}, "ground_state": {"method": "r²SCAN", "program": "dft", "energy_above_hull_meV_per_atom": 0, "band_gap_eV": 3.13, "magnetic_order": "none"}, "notes_on_the_results": {"notes": ["With 2% less and more volume (steps of 0.02 in ln V), and the shape and atoms relaxed, the pressure changes by +0.50 and −0.49 GPa, which is a bulk modulus of 24.8 GPa. Each 1% of volume changes a by 0.38%, b by 0.49% and c by 0.09%, and the angles too.", "The r²SCAN gap changes by −2 meV when squeezed and by −2 meV when stretched, so dE/d ln V is −0.02 eV and dE/dP is 0.7 meV per GPa. The two sides differ, so that slope is rough.", "The least direct gap changes by −2 meV when squeezed and by −2 meV when stretched, so its dE/d ln V is −0.01 eV and its dE/dP is 0.3 meV per GPa. The two sides differ, so that slope is rough.", "A slope of under 1 eV in the volume is within the method's error, so even its sign is unsure."]}, "run_times": {"this_property": ["r²SCAN relaxation in a fixed cell, 11 runs (28 atoms, 96 k-points): from 41 s (5 steps) to 1.9 min (7 steps) on 16 vCPUs (AMD EPYC), summing to 13 min.", "r²SCAN single point with band energies, 3 runs (28 atoms, bands at 54 k-points): from 15 s (18 k-points) to 19 s (3×3×3 k-mesh) on 16 vCPUs (AMD EPYC), summing to 51 s.", "Together these used 3.8 vCPU-hours."]}}